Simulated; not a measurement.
{"formula": "InAlN2", "space_group": "Pna2_1", "property": "band gap", "method": {"name": "HSE06, without phonons or spin–orbit coupling, but for the values that name the coupling", "program": "dft", "known_error": "In our tests on 150 semiconductors to which it gave 1 to 4 eV, HSE06 missed the measured gap by 0.3 eV on average, and was up to about 1 eV too narrow in ionic ones."}, "values": {"band_gap_eV": 2.78, "gap_type": "direct", "valence_top_at": "Γ", "conduction_bottom_at": "Γ", "least_direct_gap_eV": 2.78, "band_gap_with_spin_orbit_eV": 2.78}, "measured": ["Measured on Al0.5In0.5N (alloy, wurtzite, P63mc): optical gap 2.56 eV (film, sputtered on sapphire, degenerate n-type 10^20-10^21 cm-3, Burstein-Moss shifted)."], "structure": {"cell": {"a": 5.715, "b": 6.646, "c": 5.359}, "sites": [["In", "4a", 0.0907, 0.1235, 0], ["Al", "4a", 0.0761, 0.6256, 0.0029], ["N", "4a", 0.0596, 0.6032, 0.3544], ["N", "4a", 0.1042, 0.147, 0.4061]], "relaxed_in": "r²SCAN", "starting_structure": "a calculated one from the Materials Project"}, "ground_state": {"method": "r²SCAN", "program": "dft", "energy_above_hull_meV_per_atom": 13, "band_gap_eV": 2.04, "magnetic_order": "none"}, "notes_on_the_results": {"notes": ["Spin–orbit coupling doesn't change the gap in r²SCAN on this structure, and so is taken not to change HSE06's."]}, "run_times": {"this_property": ["HSE06 single point with band energies (16 atoms, 54 k-points, bands at 2 k-points): 39 s on 16 vCPUs (AMD EPYC).", "r²SCAN+SOC single point with band energies (16 atoms, 48 k-points, with a search for the band edges): 1.9 min on 16 vCPUs (AMD EPYC).", "Together these used 41 vCPU-minutes.", "Of these, the runs added for a study of the band edges with spin–orbit coupling used 30 vCPU-minutes."]}}